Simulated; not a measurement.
{"formula": "WS2", "space_group": "P-6m2", "property": "dielectric response", "method": {"name": "r²SCAN perturbation theory for the field, and r²SCAN+rVV10 finite displacements for the vibrations, at 0 K", "program": "dft", "known_error": "In our tests against measurements, in r²SCAN, electronic permittivities over 5, in transition metals' compounds, were typically 16% too high (12 crystals), and static ones under 20 in those compounds were 13% off (10, mostly measured at room temperature)."}, "notes": ["In our tests on crystals that have gaps under 1.5 eV and no Pb or Bi, the electronic permittivity was up to 40% off.", "The indices and the reflectance, at normal incidence, hold well below the gap and above the vibrations, and the polarisability is by Clausius and Mossotti's relation. A single permittivity is a mean over directions, and the single index and the reflectance follow from the mean electronic permittivity. The principal indices are listed lowest first, and the birefringence is their spread.", "Tensors have x along a and y in the plane of a and b, and a Born tensor is that of the atom at its site's listed position, with a row for each direction of the field.", "The listed frequencies are harmonic, at Γ and transverse, with each degenerate set given once. Stability away from Γ wasn't calculated.", "The values leave out spin–orbit coupling.", "The remaining notes are on the crystal's structure and ground state.", "The gap in r²SCAN+rVV10 is typically 20 to 30% too narrow, by our tests.", "With spin–orbit coupling a gap in r²SCAN+rVV10 is usually too narrow, so it needn't be nearer the real one than the gap without."], "caution": "Some of these results are doubtful; see the notes after them.", "values": {"static_permittivity": 9.37, "electronic_permittivity": 9.35, "ionic_permittivity": 0.01, "refractive_index": 3.06, "principal_refractive_indices": [1.988, 3.472, 3.472], "birefringence": 1.484, "reflectance_below_the_gap": 0.257, "electronic_polarisability_Å3_per_formula_unit": 10.4, "static_permittivity_tensor": [[12.1, 0, 0], [0, 12.1, 0], [0, 0, 3.95]], "electronic_permittivity_tensor": [[12.1, 0, 0], [0, 12.1, 0], [0, 0, 3.95]], "born_charges_e": [{"site": "W", "mean": -0.31, "tensor": [[-0.39, 0, 0], [0, -0.39, 0], [0, 0, -0.17]]}, {"site": "S", "mean": 0.16, "tensor": [[0.19, 0, 0], [0, 0.19, 0], [0, 0, 0.08]]}], "infrared_active_frequencies_cm-1": [356, 439], "permittivity_that_each_adds": [0.01, 0.0], "other_optical_frequencies_cm-1": [295, 425], "highest_polar_longitudinal_frequency_cm-1": 439}, "measured": ["Measured on WS2 (3R, R3m): electronic permittivity 6.8 (along c, from reflectance at 0.83 um, at liquid-nitrogen temperature).", "Measured on WS2 (3R, R3m): electronic permittivity 6.8 (along c, 77 K, derived from reflectance at 0.83 um, liquid-nitrogen temperature).", "Measured on WS2 (P63/mmc): highest zone-centre phonon 438 cm⁻¹ (at 300 K, by infrared reflectance, on a pressed pellet).", "Measured on WS2 (P63/mmc): highest zone-centre phonon 438.3 cm⁻¹ (powder, 300 K, infrared reflectance).", "Measured on WS2 (layered, uniaxial, P63/mmc): refractive index 2.44 (at 1550 nm, along c, spectroscopic ellipsometry).", "Measured on WS2 (P63/mmc): size of the birefringence 1.31 (roughly, optically negative, for light of 1,550 nm, by spectroscopic ellipsometry, on exfoliated multilayer flakes)."], "structure": {"cell": {"a": 3.168, "c": 6.833}, "sites": [["W", "1a", 0, 0, 0], ["S", "2h", "1/3", "2/3", 0.2288]], "relaxed_in": "r²SCAN+rVV10", "starting_structure": "a calculated one from the Alexandria database"}, "ground_state": {"method": "r²SCAN+rVV10", "program": "dft", "energy_above_hull_meV_per_atom": 24, "magnetic_order": "none"}, "notes_on_the_results": {"notes": ["The lowest optical vibration's kinetic energy is 100% S, and the highest one's 74% S and 26% W.", "In this method a strain lowers the structure's energy, so it is mechanically unstable, and these values are for it undistorted.", "The remaining notes are on the crystal's structure and ground state.", "The crystal lies 24 meV per atom above another structure of this formula, a measured one (COD 9012191) in space group P6_3/mmc."]}, "run_times": {"this_property": ["r²SCAN+rVV10 finite-difference Γ-point phonons with their ground state (3 atoms, 324 k-points): 20 s on 4 vCPUs (AMD EPYC).", "r²SCAN DFPT permittivity and Born charges with their ground state (3 atoms, 324 k-points, further k-points of its own for the field's response): 16 s on 4 vCPUs (AMD EPYC).", "Together these used 2.4 vCPU-minutes."]}}